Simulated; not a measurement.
{"step": "MoOBr2* → MoBr2* + O*", "face": "hexagonal MoSi₂(10-11)", "about": "Part of a network of reactions for the thermal atomic layer deposition of MoSi2 on itself. The slab was cut from the crystal at rev-vdW-DF2's lattice (a = 4.612, c = 6.600 Å), and is 6.8 Å thick, with its lowest 45% of atoms held and Si outermost. In rev-vdW-DF2 it had the lowest surface energy, by only 0.7%, of 24 endings of 6 low-index faces that aren't polar, each in its smallest cell, at chemical potentials midway between those of the film's equilibria with its two neighbouring solids. In rev-vdW-DF2's tests of this slab with Cl, CO and an adatom, a finer k-mesh than the energies' moved an energy of adsorption by up to 0.02 eV (1.5%), a wider cell (where the site was the same) by 0.02 eV (1.3%), and more held layers by 0.03 eV (2.0%), where the percentages are of those energies' mean size. The solid MoSi2 of a cycle's reactions is the usual form, against which this one's static energy is +0.028 eV an atom in rev-vdW-DF2. The film is taken to be this form of the crystal, though it may grow in another, or be amorphous.", "method": "Plane-wave PAW DFT in our DFT code. rev-vdW-DF2 made the structures and vibrations, from starts that learned potentials proposed, and r²SCAN+rVV10, optB88-vdW and RPBE are single points on those structures. optB88-vdW is close kin to rev-vdW-DF2, so their agreement shows little, and RPBE has no dispersion, so it binds large fragments too weakly. A star marks what is adsorbed. Each fragment is alone in its cell on a clean face, where a film that grows is crowded and rough. Energies are electronic, with no zero-point energy unless they say so. The slab is Mo18Si42, with its lowest 27 atoms held, in a cell of 1.07 nm² by 22.5 Å, with a dipole correction. Its k-mesh is 2×2 shifted for structures and 3×3 for energies, which are extrapolated from a Gaussian smearing of 0.2 eV. Each energy had a search for lower electronic states. rev-vdW-DF2's also tested for a magnet, and the other methods have spin only where it found one. Wavenumbers are with the slab held still, so by the reduced mass the stretch of a bond to one of its atoms is too low, by up to about half where that atom is much the lighter. Reactants and products are each at their lowest found, and apart, from runs that aren't among those timed here. Atoms count as bonded within 1.22 times the sum of their covalent radii plus 0.1 Å, and hollows of different stacking aren't told apart.", "search": "The learned potential PET-MAD began 18 scans and 40 guesses with the bonds half made, and refined the lowest, which it also tried at 24 other places. Another learned potential climbed from 32 copies of the lowest tops. DFT tried 1 of the lowest paths, and a lower one may exist. Moves between sites and conformers are taken to be faster than the step. One calculator jumped between all these structures, which is the likely cause of any warning on its trajectory's energy.", "known_errors": ["Against 15 barriers of small molecules on Ru, Rh, Ir and NiAl, derived from measurements (three are those of functionals that match molecular beams, one of them RPBE), the mean absolute error was 0.41 eV (46% of the mean size) in rev-vdW-DF2, 0.50 (55%) in r²SCAN+rVV10, 0.35 (39%) in optB88-vdW and 0.16 (18%) in RPBE. On average rev-vdW-DF2 put the 7 from the gas 0.56 eV (77%) too low, the 5 splittings on the surface 0.29 eV (31%) too low and the 3 recombinations 0.28 eV (22%) too high. In rev-vdW-DF2, 29 differences between them of over 0.2 eV (0.87 on average) were 58% off, and 86% had the right sign. So rev-vdW-DF2 missed our pass mark (0.2 eV and 25%, with differences under 50% off and 85% right in sign). RPBE met it. Trends between faces are barely tested. No measured case had a halogen, a precursor or a large ligand, or was on Mo or a silicide.", "In all 26 whole reactions that were checked against tabulated enthalpies (of metal halides, carbonyls and RuO₄), all four methods put the way from the gaseous precursor to the film too far uphill, by a mean 1.6 to 1.9 eV a molecule (47% to 57% of the mean size). Their spread doesn't show this error, and how it's shared among the steps is unknown.", "A random 162 steps were searched again on PET-MAD alone, about three times as hard and from another seed. In rev-vdW-DF2 its top was over 0.1 eV lower (about 14% of a typical barrier) in 24, and that much higher in 11. Only 10 of the lower ones were converged saddles that lead to the products, and those were at most 0.5 eV lower.", "As a test of the program alone, VASP made r²SCAN+rVV10 single points on the same structures for 1099 steps of smaller fragments without spin. Its barriers differed from our DFT code's by a mean 0.004 eV (0.6% of their mean size), and by at most 0.03."], "outcome": "The top is a saddle that was converged on DFT's forces, with a negative curvature along its mode. DFT relaxations from its two sides gave the structures before and after it. Those could stop at 0.05 eV/Å, so either may be a shelf and no true minimum.", "top_above_the_reactants_eV": {"rev-vdW-DF2": 1.17, "r²SCAN+rVV10": 0.95, "optB88-vdW": 1.23, "RPBE": 0.93, "range": "0.30 eV, 28% of their mean size (0.28 eV without RPBE)"}, "reaction_energy_eV": {"rev-vdW-DF2": 0.3, "r²SCAN+rVV10": 0.06, "optB88-vdW": 0.38, "RPBE": 0.04, "range": "0.34 eV, 174% of their mean size (0.32 eV without RPBE)", "signs": "agree"}, "rates": {"about": "By transition-state theory, at kT/h over the highest in free energy of the top and the two sides, with no tunnelling, diffusion or count of equivalent paths. Where two fragments meet, a constant is per site, and is to be multiplied by both coverages. The adsorbate's atoms vibrate harmonically on a rigid slab, with imaginary modes and those under 50 cm⁻¹ raised to that, which understates the entropy of what is loosely bound.", "°C": [200, 300, 400], "forward": {"rev-vdW-DF2_zero_point_change_to_the_top_eV": -0.02, "rev-vdW-DF2_prefactor_over_the_top_at_300_°C_per_s": "6.5e+12", "log10_rate_constant_per_s": {"rev-vdW-DF2": [0.5, 2.7, 4.2], "r²SCAN+rVV10": [2.9, 4.7, 5.9], "optB88-vdW": [-0.1, 2.2, 3.8], "RPBE": [3.2, 4.9, 6.1], "range": [3.3, 2.7, 2.3], "range_without_RPBE": [3.0, 2.5, 2.1]}}, "backward": {"rev-vdW-DF2_zero_point_change_to_the_top_eV": -0.02, "rev-vdW-DF2_prefactor_over_the_top_at_300_°C_per_s": "6.4e+12", "log10_rate_constant_per_s": {"rev-vdW-DF2": [3.8, 5.4, 6.5], "r²SCAN+rVV10": [3.5, 5.2, 6.4], "optB88-vdW": [4.0, 5.6, 6.7], "RPBE": [3.6, 5.2, 6.4], "range": [0.5, 0.4, 0.3], "range_without_RPBE": [0.5, 0.4, 0.3]}}}, "in_rev-vdW-DF2": {"apart": {"MoOBr2*": "Mo to 2 Mo and 3 Si; Br to 1 Si; O to 1 Mo and 1 Si", "MoBr2*": "Mo to 2 Mo and 3 Si; Br to 1 Si", "O*": "O to 2 Si"}, "along_the_path": {"before": {"eV_against_the_top_on_the_structures_mesh": -0.4, "parting_Mo1–O4_Å": 2.18, "bonded": "Mo to 1 Mo and 4 Si; Br to 1 Si; O to 1 Mo and 2 Si"}, "top": {"eV_against_the_top_on_the_structures_mesh": 0.0, "parting_Mo1–O4_Å": 2.82, "bonded": "Mo to 1 Mo and 4 Si; Br to 1 Si; O to 2 Si"}, "after": {"eV_against_the_top_on_the_structures_mesh": -0.57, "parting_Mo1–O4_Å": 3.46, "bonded": "Mo to 1 Mo and 4 Si; Br to 1 Si; O to 2 Si"}}, "at_the_top": {"bonds_to_the_slab_Å": {"Mo1–Si(s)": [2.44, 2.49, 2.55, 2.57], "Mo1–Mo(s)": [2.94], "Br3–Si(s)": [2.37], "O4–Si(s)": [1.72, 1.73]}, "own_bonds_Å": {"Mo1–Br2": 2.44, "Mo1–Br3": 2.67}, "bader_charge_e": -1.88, "bader_charges_e": {"Mo1": 0.61, "Br2": -0.45, "Br3": -0.49, "O4": -1.55}, "work_function_eV": {"clean": 5.07, "with_it": 5.2}, "d_band_centre_of_the_bonded_atoms_when_clean_eV": -0.28, "largest_move_of_a_slab_atom_Å": 0.47, "wavenumbers_cm-1": "127i 24 42 58 91 129 143 188 209 289 367 569", "structure_Å": "Mo1 0.00 0.00 1.00; Br2 -0.18 0.89 3.27; Br3 -0.35 -2.43 2.07; O4 1.59 2.29 0.57; Mo(s) 0.24 1.26 -1.64; Si(s) 1.19 -1.15 -0.97; Si(s) -1.99 0.16 -0.40; Si(s) -0.92 -2.05 -0.20; Si(s) 2.26 0.73 0.24; Si(s) 1.26 3.57 -0.53"}}, "run_times": ["a search for a fragment's poses with the learned potential PET-MAD (64 atoms): 517 s on 16 vCPUs (Intel Xeon).", "a search for a step's saddles with the learned potential PET-MAD (64 atoms): 778 s on 16 vCPUs (Intel Xeon).", "rev-vdW-DF2 search for a saddle and its ends in our DFT code, with the learned potential PET-MAD choosing the steps (64 atoms): 326 s on 16 vCPUs (AMD EPYC).", "rev-vdW-DF2 relaxation of a slab in our DFT code (60 atoms): 35 s on 16 vCPUs (Intel Xeon).", "rev-vdW-DF2 single point on a slab in our DFT code, with a search for lower electronic states, 3 runs (60 to 64 atoms): 17 to 215 s each on 16 vCPUs (AMD EPYC, Intel Xeon).", "r²SCAN+rVV10 single point on a slab in our DFT code, with a search for lower electronic states, 2 runs (60 to 64 atoms): 61 to 102 s each on 16 vCPUs (AMD EPYC).", "optB88-vdW single point on a slab in our DFT code, with a search for lower electronic states, 2 runs (60 to 64 atoms): 17 to 101 s each on 16 vCPUs (AMD EPYC, Intel Xeon).", "RPBE single point on a slab in our DFT code, with a search for lower electronic states, 2 runs (60 to 64 atoms): 34 to 42 s each on 16 vCPUs (Intel Xeon).", "searches for saddles and their ends with a learned potential, and not DFT (64 atoms): 32 s on one shared H100.", "rev-vdW-DF2 force constants of an adsorbate by finite differences in our DFT code (64 atoms): 486 s on 16 vCPUs (Intel Xeon)."]}